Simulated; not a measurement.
{"formula": "Y2ZnO4", "space_group": "C2/m", "property": "point defect", "of": {"defect": "Cl on O's site", "site": ["O", "4i", 0.298, 0, 0.9326]}, "method": {"name": "r²SCAN supercell at one k-point, searched from several starting structures in PBEsol, relaxed in VASP, given its energies by single points in our DFT code, corrected for its size, and set against HSE06's band edges", "program": "VASP 6.6.1 for the supercells' structures, with our DFT code for their energies, our DFT code for the band edges and the permittivity, and pydefect 0.10.1 for the correction", "known_error": "Twenty donors' levels were 0.15 eV from measured ones on average, but the seven deeper than 0.1 eV were 0.4 off and the worst 1.4; formation energies were 0.5 eV off for Schottky and Frenkel pairs, nearly all in halides, and a like calculation of neutral oxygen vacancies was 0.8 eV off. All those tests but the oxygen vacancies' had VASP's energies for the supercells, and not our DFT code's. The cells weren't relaxed again in our DFT code, which would usually change the energies only slightly. A capture's relaxation and emission peak are more sensitive to that."}, "notes": ["The remaining notes are on the crystal's structure and ground state.", "The gap in r²SCAN is typically 20 to 30% too narrow, by our tests."], "caution": "Some of these results are doubtful; see the notes after them.", "structure": {"cell": {"a": 13.357, "b": 3.541, "c": 9.724, "beta": 121.08}, "sites": [["Y", "4i", 0.1132, 0, 0.4517], ["Y", "4i", 0.3433, 0, 0.1874], ["Zn", "4i", 0.349, 0, 0.7898], ["O", "4i", 0.0809, 0, 0.6544], ["O", "4i", 0.2548, 0, 0.3677], ["O", "4i", 0.298, 0, 0.9326], ["O", "4i", 0.4546, 0, 0.7211]], "relaxed_in": "r²SCAN", "starting_structure": "a guess, made by putting other elements into another crystal's structure, and relaxing or resizing it with learned potentials"}, "values": {"host_band_gap_eV": 4.63, "stable_charges": [1, -1], "transition_levels": [{"charges": "+1/-1", "above_valence_band_eV": 2.86, "below_conduction_band_eV": 1.77}], "formation_energy_with_fermi_level_at_valence_band_top_eV": {"+1": -1.68, "0": 1.61, "-1": 4.03}, "formation_energy_with_fermi_level_in_mid_gap_eV": 0.64, "growth_for_these_energies": {"favours_the_defect": "most", "chemical_potentials_from_elements_at_0_K_eV": {"Cl": -2.28, "O": -3.27}, "in_equilibrium_with": ["the phases into which the crystal would decompose, in its place", "elemental Zn", "solid Y₂O₃ from the Materials Project", "solid ZnO from the Materials Project", "solid YOCl from the Materials Project"]}, "capture_of_a_carrier": {"charge_before": -1, "captures": "hole", "zero_phonon_line_eV": 2.43, "relaxation_energy_eV": 1.04, "mean_phonon_energy_meV": 41, "huang_rhys_factor": null, "classical_barrier_to_nonradiative_capture_eV": null, "emission_peak_if_radiative_eV": 1.38, "emission_width_at_300_K_eV": 0.6}}, "ground_state": {"method": "r²SCAN", "program": "our DFT code", "energy_above_hull_meV_per_atom": 63, "magnetic_order": "none"}, "notes_on_the_results": {"notes": ["Charges from +1 to −1 were calculated, in a supercell of 70 atoms whose images lie 9.7 Å apart. There, at one mean-value k-point, away from Γ, VASP relaxed 15 defect structures with PBEsol, and then, with r²SCAN, the best at each charge that the defect held. A relaxation stops, often at its first step in the second functional, once it is predicted to gain under 4 meV more in the first or 8 meV in the second, and that gain is counted. One that runs out of steps may have up to 50 meV left. The size correction (after Kumagai and Oba) uses a static permittivity of 11 to 25 by axis. Of three sites it is on the one that is lowest at a charge of +1, by 0.12 and 1.59 eV in PBEsol. Its other charges were started only there, and on another site its levels may differ. Of the four sites that O has, only three were calculated.", "Aligned by the mean electrostatic potential, HSE06's valence-band top lies 0.76 eV below r²SCAN's, and its conduction-band bottom 0.33 eV above r²SCAN's, whose gap is 3.53 eV with the supercell's settings. Unless it is said below, a deep level stays put while those edges move, so its depth changes by that edge's shift.", "The formation energies and levels are from single points in our DFT code with r²SCAN, at the same k-point, on the structures that VASP relaxed: the perfect cell's and the defect's at charges of +1, 0 and −1. The elements' energies are our DFT code's too, as the chemical potentials are. The structures, the spins, the orbitals that decide which states count and the relaxation that follows a capture are VASP's. So are r²SCAN's own gap and band edges above, and the energy by which the perfect crystal traps a carrier, which therefore compares only roughly with the energies here.", "The level (+1/−1) takes more than one electron at once (negative U), and there the charge 0 lies 0.43 eV higher.", "At a charge of +1, it has 1 Zn at 2.18 Å and 2 Y at 2.65 to 2.96 Å, where O had 1 Zn at 1.83 Å and 3 Y at 2.23 to 2.40 Å (of which 1 Y is now 3.60 Å away), and lies 1.1 Å off the site. At a charge of −1, it has 1 Zn at 2.45 Å and 3 Y at 2.67 to 3.01 Å, where O had 1 Zn at 1.83 Å and 3 Y at 2.23 to 2.40 Å, and lies 0.6 Å off the site, and one Zn atom has moved 2.0 Å off its site.", "These energies put the crystal 63 meV per atom above its competing phases of other formulas, so it is taken as level with them, which narrows the chemical potentials' range or fixes them.", "At a charge of −1 the defect can capture a hole from the valence-band top, which frees 2.43 eV. The atoms then move, by 5.7 amu^½ Å in mass-weighted distance, and give 1.04 eV to phonons, so the emission peaks at 1.38 eV. Of that relaxation, 0.30 eV is the correction for the cell's size, mostly for the ions' polarisation beyond it. The motion and its forces are only those within the cell. By the forces that set off that motion, the phonons' mean energy is 41 meV. That makes the band 0.49 eV wide at half its height in the cold, and 0.60 eV at 300 K. The classical barrier to capture and the Huang–Rhys factor are too sensitive to the small forces that were left on the initial structure to be given. Any error in HSE06's gap passes into these energies. This capture is at the level (0/−1), 2.43 eV above the valence-band top and 2.20 eV below the conduction-band bottom. That isn't among the levels above, since the state at a charge of 0 misses being stable by 0.43 eV where it comes nearest. In that state, with one unpaired electron and 31% of the atoms' spin on one Zn, it has 1 Zn at 2.43 Å and 3 Y at 2.70 to 2.95 Å, where O had 1 Zn at 1.83 Å and 3 Y at 2.23 to 2.40 Å, and lies 0.6 Å off the site, and one Zn atom has moved 2.1 Å off its site. Stiff modes rule the phonons' mean energy, so a Huang–Rhys factor made from it would be a lower bound. The hole is taken from its band's edge, though by this method it first traps itself in this crystal, by 0.57 eV, which would lower the zero-phonon line by as much. In our tests in GaN, this method's emission peaks were 0.15 to 0.9 eV too low.", "Cl₂ and O₂ are taken as no richer than at 1000 K and 1 bar, and all else is at 0 K. With the Fermi level less than 1.68 eV above the valence-band top, or less than 0.60 eV below the conduction-band bottom, its energy is below zero, so it would form until it had pushed the Fermi level back. No growth is in equilibrium with so unstable a crystal. Its own atoms' chemical potentials are on average 0.06 eV higher than those that are used, and one element's may be many times that, which would shift the formation energies, but not the levels. The supercell's shape and volume were held, and the strain around this Cl reaches its images, so the formation energies may be too high or too low.", "Only the nearest neighbours are listed, so longer bonds may be left out. HSE06 often makes so wide a gap too narrow, by a few tenths of an eV or, in the widest, by over 2 eV, so levels may lie further from one edge or both than is given, and one just inside the true gap may be missed. The edges' error also passes into the formation energies of charged states, and of those with a shallow or localised carrier."]}, "run_times": {"this_property": ["Our DFT code, r²SCAN single point (14 atoms, 54 k-points): 9 s on 4 vCPUs (Intel Xeon).", "Our DFT code, HSE06 single point with band energies (14 atoms, 36 k-points, bands at 2 k-points): 43 s on 16 vCPUs (Intel Xeon).", "Our DFT code, r²SCAN single point with band energies (14 atoms, 108 k-points, bands at 4 k-points): 16 s on 4 vCPUs (Intel Xeon).", "Our DFT code, r²SCAN DFPT Γ-point phonons, permittivity and Born charges with their ground state (14 atoms, 54 k-points, further k-points of its own for the field's response): 34 s on 16 vCPUs (AMD EPYC).", "pydefect, finite-size charge corrections, 14 runs: 1 to 4 s each on 4 vCPUs, summing to 34 s.", "Our DFT code, r²SCAN single point, 4 runs (70 atoms, 1 k-point): from 18 s (charged cell) to 45 s (spin-polarised) on 4 vCPUs (Intel Xeon), summing to 2.0 min.", "Its runs, timed or not, include those on the perfect crystal, and any on an element, but not those behind its hull of competing phases."]}}